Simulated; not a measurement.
{"title": "A matched pair for the selective deposition of HfO₂: HfCl₄, with SiMe₂(NMe₂)₂ as the inhibitor, on Cu(111) and on HfO₂", "precursor": "HfCl₄ [hafnium tetrachloride]", "inhibitor": "SiMe₂(NMe₂)₂ [bis(dimethylamino)dimethylsilane]", "co-reactant": "H₂O [water]", "series": ["Selective deposition: each precursor, after SiMe₂(NMe₂)₂ [bis(dimethylamino)dimethylsilane], on two surfaces. The first is bare Cu(111), and the second is amorphous HfO₂ with 6.7 OH per nm²", "Selective deposition: HfCl₄ [hafnium tetrachloride], after each inhibitor, on two surfaces. The first is bare Cu(111), and the second is amorphous HfO₂ with 6.7 OH per nm²", "Selective deposition: HfCl₄ [hafnium tetrachloride], after SiMe₂(NMe₂)₂ [bis(dimethylamino)dimethylsilane], on two surfaces. The first is bare Cu(111), and the second is each member in turn"], "method": "Plane-wave PAW DFT, on periodic slabs. Learned potentials quenched any glass and proposed the poses and paths, and r²SCAN+rVV10 refined the lowest, so it gives the structures, bond lengths and charges. The other functionals' energies are single points on those structures, with hybrids only where the slab has a gap. A lower pose or path may exist, and only a few sorts of first reaction were searched. On a layer those were up to three sorts at what is left of the surface, and one attack on the inhibitor.", "known_errors": "Such calculations failed our test of whether they predict a measured selectivity. A kinetic rule, which we fixed beforehand, turned their energies into a call of growth on one surface, on the other, or with no selectivity. It was right for 22 of 50 published cases (44%), where always saying “no selectivity” is right for 25. Of the 25 selective cases it got 6 and had 3 backwards, and it called 9 of the other 25 selective. Where all the functionals agreed it was right for 19 of 38. On 24 further cases it got 11, as does that same guess. This tests the slabs, the energies and that rule together, and says nothing of any one energy's accuracy. The simpler comparisons of rates that are given here weren't tested themselves, and neither they nor the methods' agreement should be read as a forecast of whether or where a film grows. Each surface is one small, ideal patch, which is taken to stay as it is. A rate is that of the most reactive site that was found, however scarce, so a face with few such sites can seem as reactive as one with many. Steps, grain boundaries, dirt, later reactions, the precursor's decomposition in the gas and the growth of nuclei are left out, so a ratio of first steps' rates isn't a film's selectivity. This method's transition states missed our check against measurements: r²SCAN+rVV10 put 18 of 19, mostly of small molecules on silicon and metals, lower against the gas than experiments do, and was off by 0.38 eV on average (76% of their mean size, or 3.7 decades in a rate at 250 °C), and rev-vdW-DF2 by 0.30 eV (59%). A second check judged r²SCAN+rVV10's mean errors by pass marks that we fixed beforehand. Its measurements are mostly of small molecules, and its desorptions mostly of weakly bound ones, near 200 K. The 55 free-energy barriers to desorption from metals were 22% off, mostly too high, which passes, but is no better than guessing one value for all (rev-vdW-DF2 was 30% off, mostly too low, and misses). Without Au and Ag r²SCAN+rVV10's error is 32%, which would miss. The 31 on bare oxides and graphite were 18% off, which passes (rev-vdW-DF2 was 29% off, and misses). The 20 prefactors of desorption were 1.5 decades off, mostly too high, which only just passes, but is no better than guessing one value for all. The 16 free-energy barriers to a first reaction on metals were 26% off, mostly too low, which misses (rev-vdW-DF2 was 26% off, mostly too low, and misses). The 14 free-energy barriers to a layer's decomposition on metals were 51% off, mostly too high, which misses, and is no better than guessing one value for all (rev-vdW-DF2 was 50% off, and misses). The worst was four times too high, in a perfect layer that left its fragments no free site, and 3 more layers gave no value. The 10 chances that a precursor reacts at a collision were 4.2 decades off, too high in 8, which misses, and is no better than guessing one value for all (rev-vdW-DF2 was 4.0 decades off, too high in 8, and misses). About half of those references are our estimates from the dose that saturates a face, whereas the calculation is for its best site. The 12 chances that H₂ or CH₄ reacts at a collision with a metal were 1.6 decades off, too high in 12, which passes (rev-vdW-DF2 was 1.0 decades off, too high in 10, and passes). The 43 full layers' densities were 27% off, which misses. On metals the outcome was right for 42 of 43 molecules that react on heating, and 18 of 27 that leave whole, which misses. Another 5 of its slowest cases hadn't ended. No rate was checked for a precursor of Mo, Ru or Hf, on a native oxide, or for any precursor on a layer.", "definitions": "Energies are electronic ones, in eV, with no zero-point term. A binding energy, a top and a reaction energy count from the surface and the molecule apart, and are negative where they lie lower. A reaction's top is its highest saddle, or what stands in for one, and its products may lie higher still. Its barrier is that top above the whole molecule's bound state, as it's given. No barrier was searched between that state and the gas or a path's start, so the desorption barrier is taken as the binding's size. A reaction's values are those of the site where its path was followed, and its product may lie lower at another. A table of the fastest reaction's rates takes each method's own fastest at each temperature. But on a layer each reaction's way in from the gas was followed too, and gives the top where it's the harder step. A layer's loss counts from the intact layer, with any co-reactant apart. It's that of one of the better-held molecules, so a weaker one may go sooner, and the last ones later. A method that has no value for it is given r²SCAN+rVV10's in the fates. Those and the uptakes are a freshly dosed layer's, before any co-reactant. A star marks what is bound to the surface, and ·H a molecule or ligand that has taken up a hydrogen.", "rates": {"about": "Rates are by transition-state theory, from each named method's energies on r²SCAN+rVV10's structures, with a value for each temperature. The spread is the range of the methods' logarithms. rev-vdW-DF2 and optB88-vdW are close kin, so their agreement shows little. Gases are ideal, with their translation, rigid rotation, symmetry number and spin. Calculated vibrations are r²SCAN+rVV10's harmonic ones, of the whole molecule and of the surface's light atoms that it engages. A small imaginary one counts as real, and any under 50 cm⁻¹ is raised to that. Vibrations from the clean face are r²SCAN+rVV10's harmonic ones for the same sort of state without the inhibitor, so they leave out any entropy that crowding takes. Estimated vibrations come from a rule of ours, which turns a gas's rigid motions into soft vibrations and is fitted to calculated ones, so their prefactors are only typical ones. On 919 calculated states, most of them outside that fit, it misses the free energy's thermal part by 12% on average (about 13-fold in a rate at 280 °C), and by far more with bulky ligands, so it's shifted to match a like calculated state where there is one. Every site is taken to cover 0.2 nm², to match the calculated one, to ignore its neighbours and to trap each molecule that strikes it while it's empty. Desorption follows from that by detailed balance. “At once” marks a constant over kT/h, about 10¹³ s⁻¹, where this theory fails and no spread is given. A reaction's rate is how fast an unreacted site is converted for good, if that were its only reaction. A product can fall back until its by-product leaves, or until a further step uses it up, which is assumed to take a second. Only the time that a site spends unreacted is counted, so a rate can exceed that step's. A layer's group that leaves as a molecule counts as lost only once it's in the gas. An H atom that splits off an arriving molecule on a metal is assumed not to return. The rate includes the wait for a molecule, so it can't exceed the collisions, and methods that all reach that limit may still differ on the barrier. Tunnelling, other conformers and a weakly bound molecule's free gliding are left out, so the spread isn't the whole error. These are single steps on an ideal face, and not rates of growth.", "celsius": [150, 250, 350], "pressures_Pa": {"precursor": 10, "inhibitor": 100, "co-reactant": 100}}, "surfaces": {"Cu(111)": {"is": "bare Cu(111)", "work_function_eV": {"r²SCAN+rVV10": 4.93}}, "HfO₂": {"is": "amorphous HfO₂ with 6.7 OH per nm²", "note": "This is one patch of 1.2 nm² of one glass, whose sites differ from each other and from other patches'.", "slab's_band_edges_from_the_vacuum_eV": {"r²SCAN+rVV10": {"highest_filled": -5.69, "lowest_empty": -1.4}, "HSE06-D3(BJ)": {"highest_filled": -6.39, "lowest_empty": -1.07}}}}, "precursor_on_the_clean_surfaces": {"Cu(111)": {"cell": "0.88 nm², 64 atoms before the gas, 4×4 k-points and 510 eV", "whole_molecule": {"held_by": "4 bonds between its Hf and the face's Cu and 3 bonds between its Cl and the face's Cu", "shortest_distances_Å": {"its Hf to the face's Cu": 2.51, "its Cl to the face's Cu": 2.43}, "its_most_stretched_bond": "Hf–Cl, by 8%", "bader_charge_of_the_bound_molecule_e": -0.3, "binding_energy_eV": {"r²SCAN+rVV10": -1.24, "rev-vdW-DF2": -0.72, "optB88-vdW": -0.78, "spread": "0.52 eV (42%)"}, "vibrations": "calculated", "desorption": {"log10_prefactor_per_second_at_250_C": 16.5, "log10_rate_constant_per_second": {"r²SCAN+rVV10": [3.0, 5.6, 7.4], "rev-vdW-DF2": [9.2, 10.6, 11.6], "optB88-vdW": [8.5, 10.1, 11.1], "spread": [6.2, 5.0, 4.2]}}}, "fastest_reaction_by_r²SCAN+rVV10_at_250_C": {"equation": "HfCl₄ → HfCl₃* + Cl*", "doubts": ["Some of these results are doubtful; see the notes after them."], "sort": "scission of its Hf–Cl bond", "lengths_at_its_top_Å": {"Hf–Cl, parting": 2.95}, "bader_charge_of_the_gas's_atoms_at_its_end_e": -0.21, "reaction_energy_eV": {"r²SCAN+rVV10": -1.19, "rev-vdW-DF2": -0.71, "optB88-vdW": -0.77, "spread": "0.48 eV (40%)"}, "vibrations": "calculated", "log10_prefactor_per_second_at_250_C": 12.8, "notes_on_the_results": {"doubts": ["By r²SCAN+rVV10 at 250 °C its product mostly falls back, so its rate rests on the assumed further step, and would be higher if that is quicker, as when its parts move apart on the metal or one of them desorbs."]}}}, "HfO₂": {"whole_molecule": {"held_by": "2 bonds between its Hf and the face's O, 1 bond between its Cl and the face's Hf and 2 hydrogen bonds between its Cl and the face's H", "shortest_distances_Å": {"its Hf to the face's O": 2.13, "its Cl to the face's Hf": 2.75, "its Cl to the face's H": 2.24}, "its_most_stretched_bond": "Hf–Cl, by 9%", "bader_charge_of_the_bound_molecule_e": -0.12, "binding_energy_eV": {"r²SCAN+rVV10": -2.85, "rev-vdW-DF2": -2.36, "optB88-vdW": -2.59, "HSE06-D3(BJ)": -3.03, "ωB97M-V": -3.01, "spread": "0.67 eV (24%)"}, "vibrations": "calculated", "desorption": {"log10_prefactor_per_second_at_250_C": 17.6, "log10_rate_constant_per_second": {"r²SCAN+rVV10": [-15.0, -8.7, -4.5], "rev-vdW-DF2": [-9.2, -4.1, -0.6], "optB88-vdW": [-11.9, -6.3, -2.5], "HSE06-D3(BJ)": [-17.2, -10.5, -6.0], "ωB97M-V": [-16.9, -10.3, -5.9], "spread": [8.0, 6.4, 5.4]}}}, "fastest_reaction_by_r²SCAN+rVV10_at_250_C": {"equation": "O–H* + HfCl₄ → O–HfCl₃* + HCl", "sort": "exchange of its Cl with the face's O–H", "lengths_at_its_top_Å": {"O–H, parting": 1.39, "H–Cl, forming": 1.43, "Hf–O, forming": 1.88}, "reaction_energy_with_the_by_product_in_the_gas_eV": {"r²SCAN+rVV10": -1.53, "rev-vdW-DF2": -1.23, "optB88-vdW": -1.38, "HSE06-D3(BJ)": -1.68, "ωB97M-V": -1.65, "spread": "0.45 eV (29%)"}, "desorption_barrier_of_the_by_product_eV": {"r²SCAN+rVV10": 0.39, "rev-vdW-DF2": 0.37, "optB88-vdW": 0.41, "HSE06-D3(BJ)": 0.42, "ωB97M-V": 0.34, "spread": "0.08 eV (21%)"}, "vibrations": "calculated", "log10_prefactor_per_second_at_250_C": 12.5}, "other_reactions": [{"equation": "HfCl₄ → HfCl₃* + Cl*", "r²SCAN+rVV10": {"reaction_energy_eV": -2.65}, "notes_on_the_results": {"doubts": ["At 250 °C its product mostly falls back."]}}]}}, "inhibitor_on_the_clean_surfaces": {"Cu(111)": {"cell": "0.88 nm², 64 atoms before the gas, 4×4 k-points and 510 eV", "whole_molecule": {"held_by": "no bond or hydrogen bond, going by distances", "shortest_distances_Å": {"its N to the face's Cu": 2.35}, "its_most_stretched_bond": "Si–N, by 3%", "bader_charge_of_the_bound_molecule_e": 0.01, "binding_energy_eV": {"r²SCAN+rVV10": -1.16, "rev-vdW-DF2": -0.77, "optB88-vdW": -0.94, "spread": "0.39 eV (34%)"}, "vibrations": "calculated", "desorption": {"log10_prefactor_per_second_at_250_C": 19.7, "log10_rate_constant_per_second": {"r²SCAN+rVV10": [6.9, 9.4, 11.0], "rev-vdW-DF2": [11.5, "at once", "at once"], "optB88-vdW": [9.5, 11.5, 12.8], "spread": [4.6, null, null]}}}, "fastest_reaction_by_r²SCAN+rVV10_at_250_C": {"equation": "SiMe₂(NMe₂)₂ → C₆H₁₇N₂Si* + H*, by C–H scission", "doubts": ["Some of these results are doubtful; see the notes after them."], "sort": "scission of one of its C–H bonds", "lengths_at_its_top_Å": {"C–H, parting": 1.96}, "bader_charge_of_the_gas's_atoms_at_its_end_e": -0.38, "reaction_energy_eV": {"r²SCAN+rVV10": -0.47, "rev-vdW-DF2": -0.07, "optB88-vdW": -0.18, "spread": "0.40 eV (85%)"}, "vibrations": "calculated", "log10_prefactor_per_second_at_250_C": 14.9, "notes_on_the_results": {"doubts": ["By r²SCAN+rVV10 at 250 °C its H could return within a second, so its rate holds only if that H is carried off.", "Its reaction energy is that of a lower form of the product, to which no way was calculated."]}}, "other_reactions": [{"equation": "SiMe₂(NMe₂)₂ → SiMe₂(NMe₂)* + NMe₂*", "doubts": ["Some of these results are doubtful; see the notes after them."], "r²SCAN+rVV10": {"reaction_energy_eV": -0.65}, "notes_on_the_results": {"doubts": ["At 250 °C its product mostly falls back.", "Another proposed path, which might be lower, came to nothing in DFT.", "On its path the molecule comes near its periodic image, so the values include that contact.", "Its reaction energy is that of a lower form of the product, to which no way was calculated."]}}]}, "HfO₂": {"whole_molecule": {"held_by": "1 bond between its N and the face's Hf", "shortest_distances_Å": {"its N to the face's Hf": 2.64}, "its_most_stretched_bond": "Si–N, by 5%", "bader_charge_of_the_bound_molecule_e": 0.03, "binding_energy_eV": {"r²SCAN+rVV10": -1.23, "rev-vdW-DF2": -0.95, "optB88-vdW": -1.27, "HSE06-D3(BJ)": -1.35, "ωB97M-V": -1.39, "spread": "0.44 eV (36%)"}, "vibrations": "calculated", "desorption": {"log10_prefactor_per_second_at_250_C": 19.9, "log10_rate_constant_per_second": {"r²SCAN+rVV10": [6.8, 9.3, 11.0], "rev-vdW-DF2": [10.1, 12.0, "at once"], "optB88-vdW": [6.4, 9.0, 10.7], "HSE06-D3(BJ)": [5.3, 8.1, 10.0], "ωB97M-V": [5.0, 7.8, 9.7], "spread": [5.1, 4.2, null]}}}, "fastest_reaction_by_r²SCAN+rVV10_at_250_C": {"equation": "O–H* + SiMe₂(NMe₂)₂ → O–SiMe₂(NMe₂)* + HNMe₂", "sort": "exchange of its NMe₂ with the face's O–H", "lengths_at_its_top_Å": {"O–H, parting": 1.02, "H–N, forming": 1.61, "Si–O, forming": 2.42}, "reaction_energy_with_the_by_product_in_the_gas_eV": {"r²SCAN+rVV10": -1.39, "rev-vdW-DF2": -1.27, "optB88-vdW": -1.4, "HSE06-D3(BJ)": -1.47, "ωB97M-V": -1.35, "spread": "0.20 eV (14%)"}, "desorption_barrier_of_the_by_product_eV": {"r²SCAN+rVV10": 0.76, "rev-vdW-DF2": 0.74, "optB88-vdW": 0.87, "HSE06-D3(BJ)": 0.85, "ωB97M-V": 0.75, "spread": "0.13 eV (17%)"}, "vibrations": "calculated", "log10_prefactor_per_second_at_250_C": 11.0}, "other_reactions": [{"equation": "SiMe₂(NMe₂)₂ → SiMe₂(NMe₂)* + NMe₂*", "doubts": ["Some of these results are doubtful; see the notes after them."], "r²SCAN+rVV10": {"reaction_energy_eV": -0.83}, "notes_on_the_results": {"doubts": ["At 250 °C its product mostly falls back.", "Its reaction energy is that of a lower form of the product, to which no way was calculated."]}}]}}, "inhibitor_layers": {"Cu(111)": {"form": "a layer of SiC₆H₁₇N₂ from SiMe₂(NMe₂)₂, held by C–Cu bonds (SiMe₂(NMe₂)₂ → SiC₆H₁₇N₂* + ½ H₂)", "molecules_in_the_cell": 3, "molecules_per_nm2": 2.0, "height_Å": 6.1, "bonds_to_the_face": {"C–Cu": {"for_each_molecule": 1.7, "mean_Å": 2.16}, "N–Cu": {"for_each_molecule": 0.7, "mean_Å": 2.19}}, "share_of_the_face_hidden_from_above": 0.95, "widest_opening_from_above_Å": 1.1, "widest_opening_with_one_missing_Å": 5.5, "energy_of_adding_the_first_eV": {"r²SCAN+rVV10": -0.42, "rev-vdW-DF2": 0.03, "optB88-vdW": -0.05, "spread": "0.45 eV (107%)"}, "notes_on_the_results": {"doubts": ["By r²SCAN+rVV10 this form wouldn't be taken up in 100 s at 100 Pa and then stay for a second, between 100 and 300 °C, so the layer may not form.", "At 200 °C, with the inhibitor at 100 Pa and what it gives off at 0.1 Pa, this layer's free energy is about 1.4 eV a cell above that of the clean face, by r²SCAN+rVV10 and a lone molecule's thermal terms. So it would fill only with more of the inhibitor, or less of that gas."]}}, "HfO₂": {"form": "a layer of SiC₄H₁₂N from SiMe₂(NMe₂)₂, held by Si–O bonds, in place of some of the face's H (SiMe₂(NMe₂)₂ + H* → SiC₄H₁₂N* + C₂H₇N)", "molecules_in_the_cell": 2, "molecules_per_nm2": 1.7, "height_Å": 3.8, "bonds_to_the_face": {"Si–O": {"for_each_molecule": 1.0, "mean_Å": 1.63}}, "hydrogen_bonds": {"the face's O–H to its N": {"for_each_molecule": 1.0, "mean_Å": 1.73}}, "share_of_the_face_hidden_from_above": 0.65, "widest_opening_from_above_Å": 3.9, "widest_opening_with_one_missing_Å": 8.4, "face's_protons_left_in_the_cell": {"O–H": 6}, "energy_of_adding_the_first_eV": {"r²SCAN+rVV10": -1.39, "rev-vdW-DF2": -1.26, "optB88-vdW": -1.4, "HSE06-D3(BJ)": -1.47, "ωB97M-V": -1.35, "spread": "0.21 eV (15%)"}, "loss_by_heat": {"equation": "C₄H₁₂NOSi* + H* → C₄H₁₃NOSi", "note": "In r²SCAN+rVV10 its top is crossed far faster than this, and the rate is set by the escape of what leaves.", "reaction_energy_with_the_by_product_adsorbed_eV": {"r²SCAN+rVV10": 0.96, "rev-vdW-DF2": 1.02, "optB88-vdW": 0.99, "HSE06-D3(BJ)": 0.99, "ωB97M-V": 0.86, "spread": "0.16 eV (17%)"}, "reaction_energy_with_the_by_product_in_the_gas_eV": {"r²SCAN+rVV10": 2.64, "rev-vdW-DF2": 2.44, "optB88-vdW": 2.71, "HSE06-D3(BJ)": 2.67, "ωB97M-V": 2.68, "spread": "0.27 eV (10%)"}, "vibrations": "calculated", "log10_rate_per_molecule_per_second": {"r²SCAN+rVV10": [-11.4, -5.6, -1.7], "rev-vdW-DF2": [-9.0, -3.6, 0.0], "optB88-vdW": [-12.2, -6.2, -2.2], "HSE06-D3(BJ)": [-11.7, -5.9, -1.9], "ωB97M-V": [-11.9, -6.0, -2.0], "spread": [3.2, 2.6, 2.2]}}, "loss_by_H₂O": {"equation": "C₄H₁₂NOSi* + H₂O → C₄H₁₃NOSi + OH*", "note": "In r²SCAN+rVV10 its top is crossed far faster than this, and the rate is set by the escape of what leaves.", "reaction_energy_with_the_by_product_adsorbed_eV": {"r²SCAN+rVV10": -0.1, "rev-vdW-DF2": -0.01, "optB88-vdW": -0.12, "HSE06-D3(BJ)": -0.01, "ωB97M-V": -0.11, "spread": "0.11 eV (110%)"}, "reaction_energy_with_the_by_product_in_the_gas_eV": {"r²SCAN+rVV10": 0.99, "rev-vdW-DF2": 0.94, "optB88-vdW": 1.13, "HSE06-D3(BJ)": 1.14, "ωB97M-V": 1.01, "spread": "0.20 eV (20%)"}, "vibrations": "calculated", "log10_rate_per_molecule_per_second": {"r²SCAN+rVV10": [-3.0, -0.9, 0.6], "rev-vdW-DF2": [-2.5, -0.4, 0.9], "optB88-vdW": [-4.8, -2.3, -0.6], "HSE06-D3(BJ)": [-4.9, -2.4, -0.7], "ωB97M-V": [-3.3, -1.1, 0.4], "spread": [2.4, 2.0, 1.6]}}}}, "precursor_on_a_full_layer": {"Cu(111)": "It wasn't calculated, since this layer isn't shown to stay at any of these temperatures, by any of the methods.", "HfO₂": {"doubts": ["Some of these results are doubtful; see the notes after them."], "whole_molecule": {"held_by": "bonding of its Hf to the face's O and bonding of its Cl to the face's Hf", "shortest_distances_Å": {"its Cl to the face's Hf": 2.66, "its Hf to the face's O": 2.11}, "height_of_its_Hf_above_the_undisturbed_layer's_highest_heavy_atom_Å": -3.2, "bader_charge_of_the_bound_molecule_e": -0.16, "binding_energy_eV": {"r²SCAN+rVV10": -2.2, "rev-vdW-DF2": -1.79, "optB88-vdW": -2.13, "HSE06-D3(BJ)": -2.45, "ωB97M-V": -2.52, "spread": "0.73 eV (33%)"}, "vibrations": "estimated", "desorption": {"log10_prefactor_per_second_at_250_C": 18.5, "log10_rate_constant_per_second": {"r²SCAN+rVV10": [-7.8, -2.8, 0.6], "rev-vdW-DF2": [-2.9, 1.2, 4.0], "optB88-vdW": [-7.0, -2.1, 1.2], "HSE06-D3(BJ)": [-10.8, -5.2, -1.4], "ωB97M-V": [-11.6, -5.8, -1.9], "spread": [8.7, 7.0, 5.9]}}}, "fastest_reaction_by_r²SCAN+rVV10_at_250_C": {"equation": "O–H* + HfCl₄ → O–HfCl₃* + HCl", "doubts": ["Some of these results are doubtful; see the notes after them."], "sort": "exchange of its Cl with the face's O–H", "lengths_at_its_top_Å": {"O–H, parting": 1.5, "H–Cl, forming": 1.39, "Hf–O, forming": 2.11}, "reaction_energy_with_the_by_product_in_the_gas_eV": {"r²SCAN+rVV10": -1.84, "rev-vdW-DF2": -1.54, "optB88-vdW": -1.76, "HSE06-D3(BJ)": -2.07, "ωB97M-V": -2.06, "spread": "0.53 eV (29%)"}, "desorption_barrier_of_the_by_product_eV": {"r²SCAN+rVV10": 0.4, "rev-vdW-DF2": 0.38, "optB88-vdW": 0.44, "HSE06-D3(BJ)": 0.42, "ωB97M-V": 0.36, "spread": "0.08 eV (20%)"}, "vibrations": "calculated and from the clean face and estimated", "log10_prefactor_per_second_at_250_C": 13.1, "notes_on_the_results": {"doubts": ["Other bonds changed too, or an inhibitor was pushed up, and the energies include that."]}}, "other_reactions": [{"equation": "HfCl₄ → HfCl₃* + Cl*", "doubts": ["Some of these results are doubtful; see the notes after them."], "r²SCAN+rVV10": {"reaction_energy_eV": -1.35}, "notes_on_the_results": {"doubts": ["At 250 °C its product mostly falls back.", "Other bonds changed too, or an inhibitor was pushed up, and the energies include that."]}}, {"equation": "O–[C₄H₁₂NSi]* + HfCl₄ → O–HfCl₃* + [C₄H₁₂NSi]Cl, where the inhibitor's group is in square brackets", "doubts": ["Some of these results are doubtful; see the notes after them."], "r²SCAN+rVV10": {"reaction_energy_with_the_by_product_in_the_gas_eV": 0.22}, "notes_on_the_results": {"doubts": ["Its saddle wasn't followed down to the reactants and the products."]}}], "notes_on_the_results": {"doubts": ["Other bonds changed too, or an inhibitor was pushed up, and the energies include that."]}}}, "precursor_on_a_layer_with_one_molecule_missing": {"Cu(111)": "It wasn't calculated, since this layer isn't shown to stay at any of these temperatures, by any of the methods.", "HfO₂": {"whole_molecule": {"held_by": "bonding of its Hf to the face's O and hydrogen bonding of its Cl to the face's H", "shortest_distances_Å": {"its Cl to the face's H": 2.21, "its Hf to the face's O": 1.96}, "height_of_its_Hf_above_the_undisturbed_layer's_highest_heavy_atom_Å": -3.1, "bader_charge_of_the_bound_molecule_e": -0.22, "binding_energy_eV": {"r²SCAN+rVV10": -2.15, "rev-vdW-DF2": -1.78, "optB88-vdW": -2.05, "HSE06-D3(BJ)": -2.46, "ωB97M-V": -2.23, "spread": "0.68 eV (32%)"}, "vibrations": "estimated", "desorption": {"log10_prefactor_per_second_at_250_C": 18.2, "log10_rate_constant_per_second": {"r²SCAN+rVV10": [-7.8, -2.8, 0.6], "rev-vdW-DF2": [-3.3, 0.8, 3.6], "optB88-vdW": [-6.6, -1.9, 1.4], "HSE06-D3(BJ)": [-11.4, -5.7, -1.9], "ωB97M-V": [-8.7, -3.5, 0.0], "spread": [8.1, 6.5, 5.5]}}}, "other_reactions": [{"equation": "HfCl₄ → HfCl₃* + Cl*", "doubts": ["Some of these results are doubtful; see the notes after them."], "r²SCAN+rVV10": {"reaction_energy_eV": -2.23}, "notes_on_the_results": {"doubts": ["At 250 °C its product mostly falls back.", "Other bonds changed too, or an inhibitor was pushed up, and the energies include that."]}}]}}, "comparison": {"about": "These are calculated steps on ideal slabs, and no forecast of whether or where a film grows, even where the methods agree. A rule that we built on such steps called 22 of 50 published cases of selective deposition rightly (44%), where always saying “no selectivity” gets 25. What follows comes from the same states as the rates above. The precursor's uptake is how often an empty site gains it for at least a second. Where the bound molecule stays that long, every collision is assumed to count, less any that a calculated saddle before that state turns back. Otherwise it's the collisions times the chance of its likeliest reaction that leaves its central atom there. It has a range where a product can fall back or carry that atom off, or where the whole molecule, if it ignored its neighbours, would fill most sites but leaves within a second, as the further step that uses that state up takes a second or no time. Where r²SCAN+rVV10 has a by-product leave within that second, its calculated exit is the further step, and gives no range. By our own criterion the inhibitor stays where a lone molecule takes the layer's form within 100 s at 100 Pa, and then can't return to the gas within a second. A form that loses an H to a metal, or an acidic one to a bare metallic nitride's N or a metal's adsorbed O (whose hop to the metal is assumed), stays instead unless it's over 0.2 eV uphill in free energy, with that H adsorbed or gone as H₂ at 0.1 Pa, and always where we lack the H's energy. The layer is then taken to be complete, unless heat removes one of its molecules, or takes one over the top of a scission on a metal (other than a β hydrogen's), within a second, which may only thin it, and the precursor then has no rate. Nor has it where a form that wouldn't last crosses such a top, or loses one of two fragments other than H, sooner than it returns to the gas. Otherwise, where no form stays the surface is taken to be clean, though a few molecules may still break there, and where only another form does, whose layer wasn't calculated, the precursor has no rate. A layer is full by our own cut-off on what a further molecule gains, and a missing molecule's site is as it was before the inhibitor came. Further bonds, cross-links and reactions of a molecule's leftover ligands are left out, and only a few sorts of loss were searched. A form that has given off a by-product is assumed not to return, though on a hydroxylated oxide it might, by taking a neighbouring OH's proton.", "the_inhibitor's_fate": {"Cu(111)": {"r²SCAN+rVV10": ["has no known fate (its layer's energies and a lone molecule's disagree)", "doesn't stay", "doesn't stay"], "rev-vdW-DF2": ["doesn't stay", "doesn't stay", "doesn't stay"], "optB88-vdW": ["doesn't stay", "doesn't stay", "doesn't stay"]}, "HfO₂": {"r²SCAN+rVV10": ["stays", "stays", "stays"], "rev-vdW-DF2": ["stays", "stays", "stays"], "optB88-vdW": ["stays", "stays", "stays"], "HSE06-D3(BJ)": ["stays", "stays", "stays"], "ωB97M-V": ["stays", "stays", "stays"]}}, "log10_of_the_precursor's_uptake_on_Cu(111)_over_that_on_HfO₂": {"without the inhibitor": {"r²SCAN+rVV10": ["-3.0 to 0.0", "-5.5 to 0.0", "-7.2 to 0.0"], "rev-vdW-DF2": ["-8.8 to 0.0", "-10.2 to 0.0", "-11.1 to -0.1"], "optB88-vdW": ["-8.1 to 0.0", "-9.6 to 0.0", "-10.6 to 0.0"], "spread": [5.8, 4.7, 3.9]}}, "at_250_C": {"the inhibitor": "By r²SCAN+rVV10, on Cu(111) the inhibitor doesn't stay, and on HfO₂ it stays. On HfO₂ H₂O removes a better-held molecule of the layer in about 10^1 s (C₄H₁₂NOSi* + H₂O → C₄H₁₃NOSi + OH*, +1.0 eV). What that leaves can differ from the calculated gap. On HfO₂ one more molecule would still lower the free energy, by about 0.7 eV, so a real layer may be denser, and may block better. On HfO₂ each of its molecules keeps a reactive group on its Si, whose further reactions are left out. The film's own surface is like HfO₂, so in this model further doses of the inhibitor would fare on the film as they do there.", "without the inhibitor": "By r²SCAN+rVV10, on Cu(111) the precursor is taken up by reacting (HfCl₄ → HfCl₃* + Cl*), at about 10^-1 s⁻¹, or at about 10^4 s⁻¹ if that product, which can fall back, is used up at once. On HfO₂ the precursor binds by 2.8 eV and stays, and is assumed to be taken up at every collision, which is an upper limit, as any barrier on its way in is left out. Its calculated uptake is left undecided between the two by all 3 methods."}}, "run_times": {"about": "Measured hours of all the calculations that this pair draws on, most of which other records share. A card is a GPU.", "programs": ["dft", "dft", "PET-MAD-S 1.6.0", "simple-dftd3 1.7"], "r²SCAN+rVV10": {"core_hours": 902.13}, "rev-vdW-DF2": {"core_hours": 67.7}, "optB88-vdW": {"core_hours": 66.14}, "HSE06-D3(BJ)": {"core_hours": 13.33, "card_hours": 0.4}, "ωB97M-V": {"core_hours": 105.27, "card_hours": 0.82}, "searches, and other runs": {"core_hours": 507.31, "card_hours": 0.24}}}